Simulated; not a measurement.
{"subject": "A step of wet etching: the Si–O bond of Si(OSiH₃)(OH)F–OSiH₃, attacked in water by F⁻ with NH₄⁺, with 3 further water molecules", "context": "The cluster is a free molecule that stands for one site of SiO₂, with no lattice to hold it. The etchant is met in ammonium fluoride. Clusters and etchants are crossed systematically, so this needn't be a workable etch, and one step's rate isn't a film's etch rate.", "cluster_smiles": "O[Si:1](F)(O[SiH3])[O:2][SiH3]", "etchant_smiles": "[F-:3].[NH4+]", "numbered_atoms": "1 is the centre, 2 leaves it, and 3 or an atom like it attacks. Protons on N, O, S and halogens are free to move, so the names are of the starting forms.", "total_charge": 0, "method": {"search": "A learned potential (OrbMol-v2), with a correction for the solvent that we fitted to DFT, searched at random for the complexes, intermediates and saddles, with protons passing directly or by way of the other molecules. It kept only paths on which the named etchant breaks the named bond, though a water may bind the centre too, and which leave the cluster's other bonds whole. So an attack by another of the molecules, on another bond or on a capping group may be faster. Most of that search ran on a quicker network that we taught to copy the potential, which then refined the lowest. All structures are closed shells, so no path by way of radicals, or of the solid's own electrons and holes, was searched.", "structures_and_vibrations": "B3LYP-D4 in PySCF, in a C-PCM continuum of water with SMD's radii (but at least 2 Å for metals), then converged the lowest candidates, followed each saddle downhill to both its ends by relaxations in short steps, and gave the vibrations, by differences of its forces. Its basis is def2-SVP on H to F, and def2-TZVP on heavier atoms without the main groups' f functions, with diffuse functions on N, chalcogens and halogens. Every structure, vibration and energy here is from DFT or beyond. ", "energies": "Final energies are single points by PySCF, in the def2-TZVPD basis with density fitting, in SMD's continuum of water at 25 °C, with SMD18's radii for Br and I and at least 2 Å for each metal. Elements past Kr have def2's scalar-relativistic core potentials, and there is no other relativity, no spin–orbit coupling and no counterpoise correction. The second continuum is C-PCM, with 1.2 times the van der Waals radii (1.32 Å for H, and at least 2.4 Å for metals) and no surface tensions. The values in a vacuum are on the same structures. There most ions with two or more negative charges don't bind their last electrons, which only the basis holds in. CCSD(T) is a composite estimate of its basis limit in a vacuum, with ωB97M-V's solvation energy added: Hartree–Fock in quadruple zeta, MP2's correlation extrapolated from triple and quadruple zeta (both by PySCF), and Psi4's DLPNO-CCSD(T) less its local MP2 in triple zeta, with its normal cut-offs, but for a tight one on pairs and looser ones on triples. The bases are jun-cc-pV(n+d)Z for H, B to F and Al to Cl, cc-pwCVnZ for the d block, and aug-cc-pwCVnZ less its highest diffuse shell for the heavier p block, with core potentials from Cu on. The d block's outer cores and the heavier p block's d shells are correlated, and other cores are frozen. On 14 small reactions of ours, the local approximation was 0.014 eV (0.6% of their mean size) from canonical CCSD(T) on average, and at most 0.04 eV (3%), and bound every complex a little too weakly. ωB97M-V was repeated in def2-QZVPPD, as a check of the basis. Psi4 repeated ωB97M-V as a second code, with PCMSolver's IEF-PCM on the same spheres, in the median of five tilings. It began from PySCF's orbitals in a small basis, and took from PySCF SMD's surface tensions and any core potentials' integrals.", "charges_and_bond_orders": "Charges, Wiberg's bond orders (both in intrinsic atomic orbitals) and frontier levels are ωB97M-V's in SMD. Atoms are numbered by their lines in that point's own structure, and angles are in degrees.", "free_energies": "A free energy adds to each method's energy the zero-point and thermal terms of a rigid rotor and harmonic oscillator, with Grimme's free-rotor entropy for soft modes, at 1 mol/L. Each state is the lowest arrangement that was found for it, with no symmetry number or entropy of conformers, so values are for one bond. Changes of conformer and of hydrogen bonds, the moves of protons away from an intermediate's centre or within the reactants' and products' complexes, and a metal's uptake of water are all taken to be fast.", "barriers_and_rates": "The barrier is the largest rise in free energy along the path, from the separate reactants, their complex, or any intermediate that is reached before that rise's top. B3LYP-D4, with estimated thermal terms, judges which minima off the path are so reached. But where such a minimum seemed deep enough to raise the barrier, and its way in lay within about 30 kJ/mol of that top, ωB97M-V at 25 °C settles it for all methods. Every method's barrier is along the path that is lowest by ωB97M-V, which needn't be its own lowest. Rates are Eyring's, with no tunnelling or recrossing. The continuum is that of pure water at 25 °C at every temperature, which is a rough stand-in for a hot or concentrated bath, and its own entropy is counted in the energy. Bringing molecules together costs a gas's entropy here, so a barrier from the separate reactants probably grows too fast with temperature, by roughly 15 kJ/mol in 100 K, and these rates give no reliable activation energy."}, "known_errors": "These calculations missed their check against measurements, in every method. On 31 measured rates of molecules in water, ωB97M-V's barriers are 13 kJ/mol (17%) off on average, which is over a hundredfold in rate. It orders 49 of 53 clearly different pairs of molecules' rates rightly, but its differences are about as far off as the measured ones are large. Against 19 etch rates of Si, Ge and their compounds, each taken as one site's barrier, it's 27 kJ/mol (30%) off, and orders only 16 of 21 clear pairs rightly, so it doesn't predict selectivities. Its 22 activation energies are 30 kJ/mol (51%) too low on average. No molecule tested an oxidation, fluoride's attack on Si, or any bond of Si or Ge but Si–O, and nothing tested HfO₂, ZrO₂, a low-k film or any III–V compound but AlN. For Si–O bonds, ωB97M-V's barriers are 13 kJ/mol (19%) too high on average for four methylsiloxanes with H₃O⁺ and OH⁻, but 30 (30%) too low against six etch rates of silica. In our own tests, three new searches in place of the one, with an earlier and less thorough way of following them up, moved 102 barriers by 4 kJ/mol (6%) on average, 13 of them by over 10, and by at most 26. Converging and vibrating the structures again in a triple-zeta basis on every atom moved 21 smaller cases' barriers by 1.2 kJ/mol (1.4%) on average, and by at most 4. The forces leave out the grid's response. Adding it, on a finer grid, moved 34 structures' free energies by 0.3 kJ/mol on average (0.4% of a typical barrier), and by at most 3.", "separate_reactants": {"about": "The zero of every level is the cluster alone at 1 mol/L, and the etchant together with its waters at 1 mol/L, each in the continuum. That leaves out the coming together of F⁻ and NH₄⁺ from a dilute bath, whose free energy is −6 kJ/mol by ωB97M-V at 1 mol/L, from three waters round each. The etchant's waters are arranged as in a further search, for forms with fewer hydrogen bonds, whose softer vibrations lower the free energy. ", "cluster": {"centre": "Si2", "centre's_charge": 2.02, "centre's_neighbours": [{"atoms": "Si2–O6", "group": "O(Si), which leaves", "length_ang": 1.603, "bond_order": 0.75, "charge": -1.02, "hydrogen_bonds_accepted": 0}, {"atoms": "Si2–O1", "group": "OH", "length_ang": 1.622, "bond_order": 0.77, "charge": -0.91, "hydrogen_bonds_accepted": 0, "angle_from_the_leaving_atom": 109}, {"atoms": "Si2–F3", "group": "F", "length_ang": 1.608, "bond_order": 0.62, "charge": -0.58, "hydrogen_bonds_accepted": 0, "angle_from_the_leaving_atom": 107}, {"atoms": "Si2–O4", "group": "O(Si)", "length_ang": 1.606, "bond_order": 0.75, "charge": -1.02, "hydrogen_bonds_accepted": 0, "angle_from_the_leaving_atom": 113}], "highest_filled_eV": -11.228, "lowest_empty_eV": 0.647}, "etchant_with_its_waters": {"molecules": "F⁻ + NH₄⁺ + 3 H₂O", "highest_filled_eV": -11.274, "imaginary_modes_counted_as_real_per_cm": ["50i", "33i", "23i", "15i"]}}, "mechanism": "associative: the centre takes a new group, and the bond breaks afterwards", "lowest_path_found": [{"point": "the reactants' complex", "molecules": "Si₃H₇O₃F + F⁻ + NH₄⁺ + 3 H₂O", "free_energy_at_25_C_kJ_per_mol": {"ωB97M-V": 28.8, "PBE0-D3(BJ)": 21.6, "r²SCAN-D4": 20.6, "LC-ωPBE-D3(BJ)": 30.1, "ωB97M-V in C-PCM": 20.9}, "energy_without_thermal_terms_by_ωB97M-V_kJ_per_mol": -52.5, "centre": "Si2", "centre's_charge": 1.99, "centre's_neighbours": [{"atoms": "Si2–O6", "group": "O(Si), which leaves", "length_ang": 1.623, "bond_order": 0.72, "charge": -1.02, "hydrogen_bonds_accepted": 0}, {"atoms": "Si2–O1", "group": "OH", "length_ang": 1.603, "bond_order": 0.83, "charge": -0.95, "hydrogen_bonds_accepted": 0, "angle_from_the_leaving_atom": 114}, {"atoms": "Si2–F3", "group": "F", "length_ang": 1.612, "bond_order": 0.62, "charge": -0.58, "hydrogen_bonds_accepted": 0, "angle_from_the_leaving_atom": 107}, {"atoms": "Si2–O4", "group": "O(Si)", "length_ang": 1.612, "bond_order": 0.74, "charge": -1.02, "hydrogen_bonds_accepted": 0, "angle_from_the_leaving_atom": 109}]}, {"point": "saddle 1", "what": "Between the two ends of its descents, Si2–F8 forms.", "unstable_mode_per_cm": "134i", "that_mode_mostly_changes": ["Si2–F8"], "free_energy_at_25_C_kJ_per_mol": {"ωB97M-V": 25.4, "PBE0-D3(BJ)": 34.9, "r²SCAN-D4": 24.8, "LC-ωPBE-D3(BJ)": 35.7, "ωB97M-V in C-PCM": 31.2}, "energy_without_thermal_terms_by_ωB97M-V_kJ_per_mol": -56.6, "note": "By ωB97M-V, with the thermal terms, it lies under a neighbouring minimum, and so is no barrier from that side.", "centre": "Si2", "centre's_charge": 1.95, "centre's_neighbours": [{"atoms": "Si2–O6", "group": "O(Si), which leaves", "length_ang": 1.633, "bond_order": 0.71, "charge": -1.02, "hydrogen_bonds_accepted": 0}, {"atoms": "Si2–O1", "group": "OH", "length_ang": 1.629, "bond_order": 0.78, "charge": -0.92, "hydrogen_bonds_accepted": 0, "angle_from_the_leaving_atom": 120}, {"atoms": "Si2–F3", "group": "F", "length_ang": 1.656, "bond_order": 0.54, "charge": -0.63, "hydrogen_bonds_accepted": 0, "angle_from_the_leaving_atom": 97}, {"atoms": "Si2–O4", "group": "O(Si)", "length_ang": 1.635, "bond_order": 0.71, "charge": -1.02, "hydrogen_bonds_accepted": 0, "angle_from_the_leaving_atom": 117}, {"atoms": "Si2–F8", "group": "F", "length_ang": 2.168, "bond_order": 0.21, "charge": -0.62, "hydrogen_bonds_accepted": 3, "angle_from_the_leaving_atom": 83}], "other_imaginary_modes_counted_as_real_per_cm": ["9i"]}, {"point": "intermediate 1", "what": "an adduct", "molecules": "Si₃H₇O₃F₂⁻ + NH₄⁺ + 3 H₂O", "free_energy_at_25_C_kJ_per_mol": {"ωB97M-V": 11.8, "PBE0-D3(BJ)": 17.1, "r²SCAN-D4": 10.7, "LC-ωPBE-D3(BJ)": 20.9, "ωB97M-V in C-PCM": 5.8}, "energy_without_thermal_terms_by_ωB97M-V_kJ_per_mol": -77.3, "centre": "Si2", "centre's_charge": 1.93, "centre's_neighbours": [{"atoms": "Si2–O6", "group": "O(Si), which leaves", "length_ang": 1.676, "bond_order": 0.65, "charge": -1.01, "hydrogen_bonds_accepted": 1}, {"atoms": "Si2–O1", "group": "OH", "length_ang": 1.677, "bond_order": 0.69, "charge": -0.88, "hydrogen_bonds_accepted": 1, "angle_from_the_leaving_atom": 119}, {"atoms": "Si2–F3", "group": "F", "length_ang": 1.738, "bond_order": 0.47, "charge": -0.63, "hydrogen_bonds_accepted": 0, "angle_from_the_leaving_atom": 91}, {"atoms": "Si2–O4", "group": "O(Si)", "length_ang": 1.66, "bond_order": 0.69, "charge": -1.02, "hydrogen_bonds_accepted": 0, "angle_from_the_leaving_atom": 118}, {"atoms": "Si2–F8", "group": "F", "length_ang": 1.718, "bond_order": 0.47, "charge": -0.62, "hydrogen_bonds_accepted": 1, "angle_from_the_leaving_atom": 90}]}, {"point": "saddle 2", "what": "Between the two ends of its descents, H21 moves from O11 to O6 and H26 moves from N9 to O11.", "unstable_mode_per_cm": "626i", "that_mode_mostly_changes": ["O11–H21", "O6–H21", "N9–H26", "O11–H26"], "free_energy_at_25_C_kJ_per_mol": {"ωB97M-V": 69.0, "PBE0-D3(BJ)": 65.1, "r²SCAN-D4": 56.1, "LC-ωPBE-D3(BJ)": 73.2, "ωB97M-V in C-PCM": 60.8}, "energy_without_thermal_terms_by_ωB97M-V_kJ_per_mol": -1.3, "note": "By ωB97M-V, with the thermal terms, it lies under a neighbouring minimum, and so is no barrier from that side.", "centre": "Si2", "centre's_charge": 1.96, "centre's_neighbours": [{"atoms": "Si2–O6", "group": "OH(Si), which leaves", "length_ang": 1.874, "bond_order": 0.41, "charge": -0.89, "hydrogen_bonds_accepted": 0}, {"atoms": "Si2–O1", "group": "OH", "length_ang": 1.641, "bond_order": 0.76, "charge": -0.93, "hydrogen_bonds_accepted": 0, "angle_from_the_leaving_atom": 92}, {"atoms": "Si2–F3", "group": "F", "length_ang": 1.691, "bond_order": 0.52, "charge": -0.63, "hydrogen_bonds_accepted": 0, "angle_from_the_leaving_atom": 175}, {"atoms": "Si2–O4", "group": "O(Si)", "length_ang": 1.655, "bond_order": 0.67, "charge": -1.01, "hydrogen_bonds_accepted": 0, "angle_from_the_leaving_atom": 86}, {"atoms": "Si2–F8", "group": "F", "length_ang": 1.638, "bond_order": 0.59, "charge": -0.6, "hydrogen_bonds_accepted": 0, "angle_from_the_leaving_atom": 86}], "other_changing_bonds": [{"atoms": "O6–H21", "length_ang": 1.143, "bond_order": 0.48}, {"atoms": "N9–H26", "length_ang": 1.434, "bond_order": 0.32}, {"atoms": "O11–H21", "length_ang": 1.281, "bond_order": 0.36}, {"atoms": "O11–H26", "length_ang": 1.11, "bond_order": 0.54}]}, {"point": "intermediate 2", "what": "an adduct", "molecules": "Si₃H₈O₃F₂ + NH₃ + 3 H₂O", "free_energy_at_25_C_kJ_per_mol": {"ωB97M-V": 75.3, "PBE0-D3(BJ)": 76.2, "r²SCAN-D4": 70.3, "LC-ωPBE-D3(BJ)": 83.7, "ωB97M-V in C-PCM": 64.7}, "energy_without_thermal_terms_by_ωB97M-V_kJ_per_mol": -4.5, "centre": "Si2", "centre's_charge": 1.97, "centre's_neighbours": [{"atoms": "Si2–O6", "group": "OH(Si), which leaves", "length_ang": 1.94, "bond_order": 0.36, "charge": -0.85, "hydrogen_bonds_accepted": 0}, {"atoms": "Si2–O1", "group": "OH", "length_ang": 1.633, "bond_order": 0.78, "charge": -0.93, "hydrogen_bonds_accepted": 0, "angle_from_the_leaving_atom": 91}, {"atoms": "Si2–F3", "group": "F", "length_ang": 1.677, "bond_order": 0.54, "charge": -0.63, "hydrogen_bonds_accepted": 0, "angle_from_the_leaving_atom": 175}, {"atoms": "Si2–O4", "group": "O(Si)", "length_ang": 1.647, "bond_order": 0.67, "charge": -1.02, "hydrogen_bonds_accepted": 0, "angle_from_the_leaving_atom": 84}, {"atoms": "Si2–F8", "group": "F", "length_ang": 1.63, "bond_order": 0.6, "charge": -0.59, "hydrogen_bonds_accepted": 0, "angle_from_the_leaving_atom": 85}]}, {"point": "saddle 3", "what": "Between the two ends of its descents, Si2–O6 breaks.", "unstable_mode_per_cm": "149i", "that_mode_mostly_changes": ["Si2–O6"], "free_energy_at_25_C_kJ_per_mol": {"ωB97M-V": 75.8, "PBE0-D3(BJ)": 78.3, "r²SCAN-D4": 72.7, "LC-ωPBE-D3(BJ)": 87.4, "ωB97M-V in C-PCM": 63.7}, "energy_without_thermal_terms_by_ωB97M-V_kJ_per_mol": -0.9, "centre": "Si2", "centre's_charge": 2.0, "centre's_neighbours": [{"atoms": "Si2–O6", "group": "OH(Si), which leaves", "length_ang": 2.266, "bond_order": 0.21, "charge": -0.87, "hydrogen_bonds_accepted": 0}, {"atoms": "Si2–O1", "group": "OH", "length_ang": 1.612, "bond_order": 0.81, "charge": -0.92, "hydrogen_bonds_accepted": 0, "angle_from_the_leaving_atom": 85}, {"atoms": "Si2–F3", "group": "F", "length_ang": 1.642, "bond_order": 0.57, "charge": -0.61, "hydrogen_bonds_accepted": 0, "angle_from_the_leaving_atom": 175}, {"atoms": "Si2–O4", "group": "O(Si)", "length_ang": 1.623, "bond_order": 0.71, "charge": -1.01, "hydrogen_bonds_accepted": 0, "angle_from_the_leaving_atom": 80}, {"atoms": "Si2–F8", "group": "F", "length_ang": 1.612, "bond_order": 0.62, "charge": -0.58, "hydrogen_bonds_accepted": 0, "angle_from_the_leaving_atom": 80}]}, {"point": "the products' complex", "molecules": "Si₂H₅O₃F₂⁻ + SiH₄O + NH₄⁺ + 2 H₂O", "free_energy_at_25_C_kJ_per_mol": {"ωB97M-V": 21.1, "PBE0-D3(BJ)": 25.6, "r²SCAN-D4": 19.9, "LC-ωPBE-D3(BJ)": 28.6, "ωB97M-V in C-PCM": 17.1}, "energy_without_thermal_terms_by_ωB97M-V_kJ_per_mol": -71.2, "centre": "Si2", "centre's_charge": 1.94, "centre's_neighbours": [{"atoms": "Si2–O6", "group": "OH(Si), which leaves", "length_ang": 3.767, "bond_order": 0, "charge": -0.9, "hydrogen_bonds_accepted": 1}, {"atoms": "Si2–O1", "group": "OH", "length_ang": 1.677, "bond_order": 0.69, "charge": -0.88, "hydrogen_bonds_accepted": 1}, {"atoms": "Si2–F3", "group": "F", "length_ang": 1.726, "bond_order": 0.46, "charge": -0.61, "hydrogen_bonds_accepted": 1}, {"atoms": "Si2–O4", "group": "O(Si)", "length_ang": 1.679, "bond_order": 0.64, "charge": -1.01, "hydrogen_bonds_accepted": 1}, {"atoms": "Si2–F8", "group": "F", "length_ang": 1.728, "bond_order": 0.48, "charge": -0.64, "hydrogen_bonds_accepted": 0}, {"atoms": "Si2–O12", "group": "OH", "length_ang": 1.667, "bond_order": 0.72, "charge": -0.92, "hydrogen_bonds_accepted": 0}]}], "barrier": {"at_25_C_kJ_per_mol": {"ωB97M-V": 75.8, "PBE0-D3(BJ)": 78.3, "LC-ωPBE-D3(BJ)": 87.4, "ωB97M-V in C-PCM": 64.7}, "range_over_the_methods_kJ_per_mol": 22.7, "that_range_as_percent_of_ωB97M-V's_barrier": 30, "by_ωB97M-V_it_runs": "from the separate reactants to saddle 3", "its_parts_by_ωB97M-V_kJ_per_mol": {"energy_in_a_vacuum": -125.9, "the_continuum": 125.0, "zero_point_energy": 8.5, "thermal_enthalpy": -7.2, "minus_T_times_entropy": 75.3}, "the_same_rise_by_the_structures'_B3LYP-D4_kJ_per_mol": 87.6, "the_same_rise_in_repeats_kJ_per_mol": {"ωB97M-V/def2-QZVPPD": 77.0, "ωB97M-V by Psi4": 75.9}}, "rates": [{"celsius": 25, "barrier_by_ωB97M-V_kJ_per_mol": 75.8, "log10_of_the_rate_per_second_with_1_mol_per_L_of_etchant_with_its_parts_together": {"ωB97M-V": -0.5, "PBE0-D3(BJ)": -0.9, "r²SCAN-D4": 0.1, "LC-ωPBE-D3(BJ)": -2.5, "ωB97M-V in C-PCM": 1.5}}, {"celsius": 80, "barrier_by_ωB97M-V_kJ_per_mol": 88.6, "log10_of_the_rate_per_second_with_1_mol_per_L_of_etchant_with_its_parts_together": {"ωB97M-V": -0.2, "PBE0-D3(BJ)": -0.6, "r²SCAN-D4": 0.2, "LC-ωPBE-D3(BJ)": -2.0, "ωB97M-V in C-PCM": 1.4}}], "another_path": {"mechanism": "associative: the centre takes a new group, and the bond breaks afterwards", "points": ["the reactants' complex", "saddle 1", "intermediate 1", {"point": "saddle 4", "what": "Between the two ends of its descents, Si2–O6 breaks.", "unstable_mode_per_cm": "94i", "that_mode_mostly_changes": ["Si2–O6"], "free_energy_at_25_C_kJ_per_mol": {"ωB97M-V": 79.9, "PBE0-D3(BJ)": 76.4, "r²SCAN-D4": 68.1, "LC-ωPBE-D3(BJ)": 89.1, "ωB97M-V in C-PCM": 70.4}, "energy_without_thermal_terms_by_ωB97M-V_kJ_per_mol": -6.6, "centre": "Si2", "centre's_charge": 2.02, "centre's_neighbours": [{"atoms": "Si2–O6", "group": "O(Si), which leaves", "length_ang": 2.55, "bond_order": 0.14, "charge": -1.03, "hydrogen_bonds_accepted": 2}, {"atoms": "Si2–O1", "group": "OH", "length_ang": 1.615, "bond_order": 0.8, "charge": -0.9, "hydrogen_bonds_accepted": 1, "angle_from_the_leaving_atom": 81}, {"atoms": "Si2–F3", "group": "F", "length_ang": 1.626, "bond_order": 0.6, "charge": -0.6, "hydrogen_bonds_accepted": 0, "angle_from_the_leaving_atom": 173}, {"atoms": "Si2–O4", "group": "O(Si)", "length_ang": 1.608, "bond_order": 0.74, "charge": -1.01, "hydrogen_bonds_accepted": 0, "angle_from_the_leaving_atom": 82}, {"atoms": "Si2–F8", "group": "F", "length_ang": 1.603, "bond_order": 0.63, "charge": -0.57, "hydrogen_bonds_accepted": 0, "angle_from_the_leaving_atom": 76}]}, "the products' complex"], "barrier_at_25_C_kJ_per_mol": {"ωB97M-V": 79.9, "PBE0-D3(BJ)": 76.4, "r²SCAN-D4": 68.1, "LC-ωPBE-D3(BJ)": 89.1, "ωB97M-V in C-PCM": 70.4}}, "net_reaction": {"about": "That bond's reaction with the neutral reagent, between separate molecules in the continuum with no explicit water, each at 1 mol/L but for water, which is pure. Against eight measured equilibria, ωB97M-V's net reactions are 28 kJ/mol (109%) too favourable for the four in which HF replaces a borate's OH, and 6 (47%) off on average for the rest. Against the NBS tables (Wagman et al., J. Phys. Chem. Ref. Data 11, Suppl. 2, 1982), ωB97M-V in SMD hydrates a lone HF 14 kJ/mol (43%) too weakly, and a water 4 kJ/mol (16%) too strongly, which by itself makes the side with HF too high.", "smiles": "F + O[Si](F)(O[SiH3])O[SiH3] >> O[SiH3] + O[Si](F)(F)O[SiH3]", "free_energy_at_25_C_kJ_per_mol": {"ωB97M-V": -22.4, "PBE0-D3(BJ)": -20.1, "r²SCAN-D4": -25.7, "LC-ωPBE-D3(BJ)": -18.1, "CCSD(T)": -21.5, "ωB97M-V in C-PCM": -19.5}, "energy_without_thermal_terms_by_ωB97M-V_kJ_per_mol": -17.9}, "other_saddles_or_held_points": {"about": "These are the structures' own B3LYP-D4 energies, with no thermal terms, above the reactants' complex. None is on the paths above.", "list": [{"between": ["intermediate 1", "an adduct"], "is_a_saddle": true, "energy_kJ_per_mol": 42.5, "changing_bonds_ang": ["Si–O 2.66"]}, {"between": ["the products' complex", "an adduct"], "is_a_saddle": true, "energy_kJ_per_mol": 63.8, "changing_bonds_ang": ["Si–O 2.42"]}, {"between": ["an adduct", "an adduct"], "is_a_saddle": true, "energy_kJ_per_mol": 79.9, "changing_bonds_ang": ["O–H 1.47", "O–H 1.47", "O–H 1.16", "O–H 1.05", "O–H 1.27", "O–H 1.05"]}]}, "starts_in_the_search": 9572, "series": ["Si(OSiH₃)–OSiH₃, with OH or F on the centre, in which what changes is the number of F groups on the centre", "Si(OSiH₃)(OH)F–OSiH₃ with each etchant"], "structures_ang": {"the separate cluster": ["O -0.036 1.935 1.683", "Si -0.696 0.693 0.876", "F -2.232 0.541 1.327", "O 0.033 -0.699 1.204", "Si 0.593 -2.206 0.819", "O -0.705 1.048 -0.687", "Si 0.006 1.162 -2.175", "H 0.151 1.854 2.631", "H -0.295 -3.216 1.436", "H 1.966 -2.336 1.355", "H 0.599 -2.362 -0.654", "H 0.377 2.574 -2.418", "H -0.974 0.709 -3.186", "H 1.213 0.304 -2.208"], "the reactants' complex": ["O -1.181 -1.317 -1.825", "Si -1.777 -0.931 -0.387", "F -3.171 -1.732 -0.265", "O -0.834 -1.389 0.837", "Si -0.633 -1.725 2.443", "O -2.120 0.646 -0.218", "Si -2.914 1.937 -0.891", "F 1.086 -0.481 -2.392", "N 2.339 -1.653 -0.370", "O 0.443 1.946 0.930", "O 2.322 0.170 1.762", "O 0.859 2.031 -1.754", "H -0.255 -0.979 -2.095", "H -0.570 -0.460 3.209", "H -1.776 -2.541 2.916", "H 0.628 -2.483 2.591", "H -2.695 1.950 -2.356", "H -4.361 1.821 -0.599", "H -2.365 3.163 -0.276", "H 1.869 -1.191 -1.199", "H 1.817 -2.494 -0.104", "H 3.295 -1.925 -0.619", "H 2.365 -0.987 0.441", "H -0.434 1.533 0.984", "H 0.615 2.013 -0.045", "H 1.644 0.845 1.493", "H 3.151 0.664 1.849", "H 0.984 1.082 -2.032", "H 1.667 2.489 -2.027"], "saddle 1": ["O -0.971 1.794 1.322", "Si 0.253 2.041 0.274", "F 0.403 3.656 0.610", "O 1.775 1.624 0.698", "Si 2.936 0.482 0.481", "O -0.054 2.207 -1.322", "Si -0.107 1.383 -2.743", "F 0.075 -0.074 -0.170", "N -0.101 -1.673 2.021", "O 1.007 -2.246 -1.535", "O -2.612 -0.379 1.858", "O -2.324 -1.229 -0.690", "H -1.467 0.952 1.414", "H 3.079 0.126 -0.949", "H 4.210 1.067 0.965", "H 2.645 -0.738 1.271", "H -1.284 0.486 -2.803", "H -0.229 2.398 -3.817", "H 1.132 0.601 -2.959", "H -0.033 -2.673 1.802", "H -1.062 -1.439 2.329", "H 0.573 -1.440 2.757", "H 0.086 -1.101 1.163", "H -3.475 -0.123 2.214", "H 1.820 -1.993 -1.998", "H 0.719 -1.426 -1.081", "H -2.770 -0.711 0.940", "H -2.774 -0.787 -1.426", "H -1.449 -0.784 -0.624"], "intermediate 1": ["O 1.054 -1.984 0.833", "Si 0.908 -0.315 0.910", "F 2.621 -0.161 1.158", "O 0.596 0.481 2.332", "Si 1.530 1.179 3.495", "O 1.010 0.583 -0.501", "Si 2.231 1.501 -1.139", "F -0.777 -0.518 0.646", "N -0.890 -0.636 -2.333", "O -2.547 1.519 0.479", "O -0.352 -3.203 -1.208", "O -3.485 0.421 -1.854", "H 1.963 -2.304 0.927", "H 0.605 1.746 4.506", "H 2.409 0.183 4.158", "H 2.362 2.274 2.940", "H 2.690 2.526 -0.173", "H 1.657 2.174 -2.329", "H 3.377 0.666 -1.568", "H -0.796 -1.624 -2.012", "H -1.871 -0.301 -2.204", "H -0.625 -0.563 -3.320", "H -0.251 -0.060 -1.755", "H -1.890 0.810 0.652", "H -3.126 1.525 1.256", "H -1.121 -3.660 -0.835", "H 0.134 -2.842 -0.428", "H -4.145 -0.259 -1.648", "H -3.270 0.841 -0.985"], "saddle 2": ["O -0.195 1.242 -1.246", "Si -0.281 -0.350 -1.636", "F -0.366 -0.016 -3.291", "O -1.707 -1.189 -1.637", "Si -2.912 -1.548 -2.703", "O -0.139 -0.858 0.163", "Si -1.358 -1.564 1.072", "F 1.125 -1.158 -1.865", "N 2.899 1.532 -0.249", "O -0.639 2.157 1.267", "O 1.996 -0.355 1.194", "O 0.850 1.021 3.287", "H -0.295 1.503 -0.297", "H -2.401 -2.389 -3.812", "H -3.515 -0.312 -3.256", "H -3.940 -2.301 -1.948", "H -2.579 -0.732 1.060", "H -0.815 -1.618 2.451", "H -1.651 -2.939 0.616", "H 3.655 1.263 -0.884", "H 0.873 -0.658 0.655", "H 3.224 2.340 0.287", "H 2.108 1.838 -0.823", "H -0.123 1.786 2.025", "H -0.497 3.115 1.309", "H 2.448 0.450 0.577", "H 2.595 -1.117 1.190", "H 1.344 0.428 2.676", "H 0.297 0.429 3.818"], "intermediate 2": ["O -0.312 1.378 -1.039", "Si -0.427 -0.133 -1.647", "F -0.591 0.392 -3.231", "O -1.838 -0.982 -1.638", "Si -3.104 -1.284 -2.654", "O -0.199 -0.885 0.127", "Si -1.389 -1.698 1.005", "F 0.956 -0.919 -2.002", "N 2.936 1.420 -0.426", "O -0.657 1.954 1.567", "O 2.095 -0.538 1.126", "O 0.985 0.639 3.327", "H -0.376 1.519 -0.059", "H -2.640 -2.012 -3.859", "H -3.762 -0.019 -3.059", "H -4.062 -2.126 -1.902", "H -2.593 -0.855 1.129", "H -0.781 -1.916 2.338", "H -1.704 -3.000 0.385", "H 3.485 1.120 -1.235", "H 0.748 -0.782 0.547", "H 3.461 2.170 0.029", "H 2.070 1.829 -0.788", "H -0.061 1.534 2.237", "H -0.564 2.908 1.705", "H 2.506 0.209 0.530", "H 2.686 -1.305 1.075", "H 1.619 1.215 3.780", "H 1.509 0.168 2.636"], "saddle 3": ["O -0.176 1.314 -1.238", "Si -0.251 -0.171 -1.861", "F -0.269 0.236 -3.452", "O -1.610 -1.054 -1.779", "Si -2.926 -1.554 -2.646", "O -0.127 -0.883 0.287", "Si -1.388 -1.579 1.117", "F 1.120 -1.016 -1.919", "N 2.986 1.497 -0.374", "O -0.736 2.084 1.238", "O 2.177 -0.337 1.379", "O 0.742 1.000 3.270", "H -0.340 1.505 -0.272", "H -2.494 -2.454 -3.741", "H -3.635 -0.382 -3.212", "H -3.812 -2.280 -1.711", "H -2.590 -0.723 1.022", "H -0.976 -1.705 2.537", "H -1.691 -2.925 0.578", "H 3.589 1.150 -1.124", "H 0.763 -0.732 0.736", "H 3.446 2.322 0.018", "H 2.116 1.812 -0.812", "H -0.216 1.717 1.999", "H -0.632 3.045 1.298", "H 2.569 0.349 0.719", "H 2.829 -1.047 1.476", "H 1.331 0.448 2.700", "H 0.204 0.364 3.765"], "the products' complex": ["O -1.341 2.454 -0.771", "Si -1.601 1.065 0.132", "F -0.030 1.288 0.812", "O -1.088 -0.396 -0.516", "Si -1.905 -1.585 -1.331", "O 0.959 -0.712 2.249", "Si 0.177 -2.174 2.154", "F -3.175 0.866 -0.553", "N 1.700 0.001 -1.288", "O 3.407 -0.452 0.954", "O 1.125 2.697 -1.978", "O -2.227 1.095 1.677", "H -2.077 2.687 -1.356", "H -2.984 -2.159 -0.494", "H -0.907 -2.637 -1.633", "H -2.470 -1.083 -2.606", "H -1.284 -2.009 2.343", "H 0.427 -2.837 0.851", "H 0.743 -3.005 3.241", "H 0.763 -0.292 -0.957", "H 1.632 1.006 -1.568", "H 2.394 -0.118 -0.518", "H 1.976 -0.568 -2.094", "H 3.884 0.321 1.292", "H 2.632 -0.556 1.551", "H 1.642 3.371 -1.511", "H 0.578 0.047 1.747", "H -3.188 0.987 1.708", "H 0.241 2.700 -1.537"], "saddle 4": ["O 0.710 -1.411 0.729", "Si 0.091 -1.840 -0.700", "F 0.692 -3.346 -0.825", "O -1.494 -2.066 -0.858", "Si -2.934 -2.399 -0.118", "O -0.633 0.606 -0.694", "Si -1.899 1.001 -1.617", "F 0.774 -1.223 -2.011", "N 1.820 1.514 -1.208", "O 3.241 0.035 0.811", "O 2.120 1.910 2.522", "O -0.287 0.822 1.807", "H 0.338 -0.630 1.223", "H -2.909 -3.794 0.380", "H -4.004 -2.238 -1.125", "H -3.140 -1.469 1.015", "H -2.001 2.479 -1.823", "H -1.832 0.388 -2.977", "H -3.200 0.571 -1.021", "H 0.808 1.188 -1.040", "H 2.450 1.000 -0.554", "H -0.556 0.886 0.824", "H 2.097 1.320 -2.174", "H 2.950 0.679 1.500", "H 2.539 -0.644 0.822", "H 1.203 1.584 2.353", "H 2.258 1.798 3.474", "H 1.902 2.520 -1.036", "H -1.104 0.759 2.322"]}, "run_times": ["search by a learned potential (OrbMol-v2) plus a model of solvation (29 atoms): 794 s on 32 vCPUs (AMD EPYC).", "convergence of saddles, with the descents to their ends, by B3LYP-D4 in C-PCM water, in PySCF, 7 runs (29 atoms): 588 to 1,023 s each on 8 vCPUs (AMD EPYC, Intel Xeon).", "relaxation of the lowest candidates by B3LYP-D4 in C-PCM water, in PySCF, 5 runs (29 atoms): 72 to 774 s each on 8 vCPUs (AMD EPYC, Intel Xeon).", "vibrations by B3LYP-D4 in C-PCM water, in PySCF, 8 runs (29 atoms): 612 to 786 s each on 32 vCPUs (AMD EPYC, Intel Xeon).", "def2-TZVPD single points in PySCF, in four functionals in SMD water, and in ωB97M-V also in C-PCM and a vacuum, 10 runs (29 atoms): 529 to 792 s each on 8 vCPUs (AMD EPYC, Intel Xeon).", "search by a learned potential (OrbMol-v2) plus a model of solvation, 2 runs (14 to 15 atoms): 109 to 397 s each on 16 vCPUs (AMD EPYC).", "relaxation of the lowest candidates by B3LYP-D4 in C-PCM water, in PySCF, 5 runs (2 to 15 atoms): 12 to 327 s each on 4 vCPUs (AMD EPYC).", "vibrations by B3LYP-D4 in C-PCM water, in PySCF (14 atoms): 130 s on 16 vCPUs (AMD EPYC).", "vibrations by B3LYP-D4 in C-PCM water, in PySCF, 4 runs (2 to 15 atoms): 7 to 250 s each on 4 vCPUs (AMD EPYC, Intel Xeon).", "search by a learned potential (OrbMol-v2) plus a model of solvation, 3 runs (2 to 10 atoms): 11 to 237 s each on 4 vCPUs (AMD EPYC, Intel Xeon).", "ωB97M-V/def2-QZVPPD single point in SMD water, in PySCF, 8 runs (29 atoms): 304 to 433 s each on 16 vCPUs (AMD EPYC, Intel Xeon).", "def2-TZVPD single points in PySCF, in four functionals in SMD water, and in ωB97M-V also in C-PCM and a vacuum, 5 runs (2 to 15 atoms): 11 to 255 s each on 4 vCPUs (AMD EPYC, Intel Xeon).", "ωB97M-V/def2-QZVPPD single point in SMD water, in PySCF, 2 runs (14 to 15 atoms): 106 to 168 s each on 4 vCPUs (AMD EPYC)."]}